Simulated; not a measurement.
{"series": "A molecule breaks one of a surface atom's bonds (the etchant: HF; the proton's relay: H₂O; the surface: amorphous Si₂N₂O with 1.7 NH₂, 3.4 OH and 3.4 NH per nm²; the site: 2; the atom's end groups at first: F; the kind of bond: one to the solid; the earlier steps' gas: HF)", "what_changes": "the number of earlier steps on that atom, and where an atom has unlike bonds the one that breaks", "about": "These values are gathered from the members' own records, and the series may have further members that aren't given here. A pair of members is compared in the methods that have both. The methods disagree on it if two put it in opposite orders, each by more than any stated margin, and it's otherwise too close to tell if one is within that margin. Signs are counted likewise. A percentage is null where the mean size is within the margin. Agreement between methods doesn't show that they're right.", "quantities": [{"quantity": "the adsorption energy, in eV", "methods_and_checks": ["Plane-wave PAW DFT on slabs in VASP 6.6.1, with no zero-point terms. A learned potential proposed the structures, r²SCAN+rVV10 converged them, and any other method is a single point on those. Where 17 saddles from the same search were set against experiments, mostly for small molecules on silicon and metals, r²SCAN+rVV10's energy from the gas was off by 0.38 eV on average (70% of their mean size), and too low in 16. Against seven measured activation energies of eliminations from silanes, halodisilanes and germanes in the gas, r²SCAN+rVV10 with zero-point terms was off by 0.18 eV on average (8%), and missed our mark on the changes between like reactions (0.28 eV off, or about 100% of their mean size). On those molecules ωB97M-V (7%) and CCSD(T) (5%) met our marks. The highest step of one atom's removal didn't predict the measured activation energies of eight whole etches of Si and SiO₂, and missed our mark. Three of those, all by halogens or their atoms, had a stage for which no path to a stable product was found, and the other five were off by 0.8 eV on average (about 80%). These checks, and any counts of repeated searches, are from calculations in our DFT code, another code. The quickest 26 of 28 steps that were searched afresh in both codes had the same sort of outcome, though in one a search found only a part of the path. Their r²SCAN+rVV10 barriers and other energies differed by a mean 0.018 eV (under 2%), and by at most 0.05 eV but for two reaction energies (0.13 and 0.28 eV), whose searches probably found different products. The other 2 weren't compared. RPBE has no dispersion term, so can put a state that dispersion binds, as it does a large adsorbed molecule, far too high. The methods' agreement is therefore also counted without it."], "members": [{"member": "0, (*N)(*O)₂SiF, bond to *N (a back bond)", "note": "Its own record lists a doubt.", "r²SCAN+rVV10": -1.56, "HSE06-D3(BJ)": -1.44, "rev-vdW-DF2": -1.47, "RPBE": -0.78}, {"member": "0, (*N)(*O)₂SiF, bond to *O (a back bond)", "note": "Its own record lists a doubt. Its path passes a lower adduct in which the bond stays as a dative one (intermediate 2, 0.18 eV below the product in r²SCAN+rVV10 with the relay still bound, and perhaps far less without it), and like steps that are written as additions stop at that adduct.", "r²SCAN+rVV10": -1.56, "HSE06-D3(BJ)": -1.44, "rev-vdW-DF2": -1.47, "RPBE": -0.78}], "agreement": {"margin": 0.03, "all methods but RPBE": {"on_each_member's_sign": {"agree": 2, "disagree": 0}, "on_each_pair's_order": {"agree": 0, "disagree": 0, "too_close_to_tell": 1}}, "all methods": {"on_each_member's_sign": {"agree": 2, "disagree": 0}, "on_each_pair's_order": {"agree": 0, "disagree": 0, "too_close_to_tell": 1}}, "HSE06-D3(BJ) against r²SCAN+rVV10": {"on_each_member's_sign": {"agree": 2, "disagree": 0}, "on_each_pair's_order": {"agree": 0, "disagree": 0, "too_close_to_tell": 1}, "mean_difference": 0.12, "mean_absolute_difference_as_percent_of_the_mean_size": 7.7, "mean_absolute_difference_in_changes_between_members_as_percent_of_their_mean_size": null}, "rev-vdW-DF2 against r²SCAN+rVV10": {"on_each_member's_sign": {"agree": 2, "disagree": 0}, "on_each_pair's_order": {"agree": 0, "disagree": 0, "too_close_to_tell": 1}, "mean_difference": 0.09, "mean_absolute_difference_as_percent_of_the_mean_size": 5.8, "mean_absolute_difference_in_changes_between_members_as_percent_of_their_mean_size": null}, "RPBE against r²SCAN+rVV10": {"on_each_member's_sign": {"agree": 2, "disagree": 0}, "on_each_pair's_order": {"agree": 0, "disagree": 0, "too_close_to_tell": 1}, "mean_difference": 0.78, "mean_absolute_difference_as_percent_of_the_mean_size": 50.0, "mean_absolute_difference_in_changes_between_members_as_percent_of_their_mean_size": null}}}]}